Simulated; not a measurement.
{"formula": "NaBS2", "space_group": "R-3c", "property": "point defect", "of": {"defect": "interstitial H"}, "method": {"name": "HSE06 supercell at one k-point, with the atoms held where r²SCAN left them after a search in PBEsol, and corrected for its size", "program": "VASP 6.6.1, with our DFT code for the band gap and the permittivities, and pydefect 0.10.1 for the correction", "known_error": "Hydrogen's levels were 0.09 eV from measured ones on average in eight semiconductors, though in wide gaps it came out deep where a shallow state is also seen."}, "notes": ["Charges from +1 to −1 were calculated, in a supercell of 48 atoms whose images lie 10.0 Å apart. There, at one mean-value k-point, away from Γ, VASP relaxed twelve defect structures with PBEsol, and then, with r²SCAN, the best at each charge that the defect held. A relaxation stops, often at its first step in the second functional, once it is predicted to gain under 4 meV more in the first or 8 meV in the second, and that gain is counted. One that runs out of steps may have up to 50 meV left. The size correction (after Kumagai and Oba) uses a static permittivity of 7.4 to 9.5 by axis.", "Only its likeliest places were calculated, so a lower one may have been missed. Only the nearest neighbours are listed, so longer bonds may be left out.", "The remaining notes are on the crystal's structure and ground state.", "The gap in r²SCAN is typically 20 to 30% too narrow, by our tests."], "caution": "Some of these results are doubtful; see the notes after them.", "structure": {"cell": {"a": 15.09, "c": 7.475}, "sites": [["Na", "18e", 0.4624, 0, 0.25], ["B", "18e", 0.1182, 0, 0.25], ["S", "18e", 0.2354, 0, 0.25], ["S", "18e", 0.8764, 0, 0.25]], "relaxed_in": "r²SCAN", "starting_structure": "a measured one from the Crystallography Open Database"}, "values": {"host_band_gap_eV": 3.5, "stable_charges": [1, -1], "transition_levels": [{"charges": "+1/-1", "above_valence_band_eV": 1.51, "below_conduction_band_eV": 1.99}]}, "ground_state": {"method": "r²SCAN", "program": "our DFT code", "energy_above_hull_meV_per_atom": 3, "magnetic_order": "none"}, "notes_on_the_results": {"notes": ["VASP then ran HSE06 on four of the defect's structures and on the perfect cell, with the atoms held. Those are the states that were stable in r²SCAN or might become so, and the hybrid hasn't tested any other charge. The valence-band top is the perfect cell's highest level, moved by r²SCAN's step from its k-point to the true top, and the gap of 3.5 eV is HSE06's by our DFT code.", "As the Fermi level rises through the gap, the defect's charge goes from +1 to −1. (+1/−1) lies 1.51 eV above the valence-band top and 1.99 eV below the conduction-band bottom. It takes more than one electron at once (negative U), and there the charge 0 lies 0.76 eV higher.", "Counting from the valence-band top, the study from r²SCAN's energies, in the same gap, has (+1/−1) at 1.50 eV.", "At a charge of +1, it has 1 S at 1.37 Å. At a charge of −1, it has 1 B at 1.20 Å.", "HSE06 often makes so wide a gap too narrow, by a few tenths of an eV or, in the widest, by over 2 eV, so levels may lie further from one edge or both than is given, and one just inside the true gap may be missed."]}, "run_times": {"this_property": ["Our DFT code, r²SCAN single point (24 atoms, 3×3×3 k-mesh): 10 s on 4 vCPUs (Intel Xeon).", "Our DFT code, HSE06 single point with band energies (24 atoms, 3×3×3 k-mesh, bands at 2 k-points): 94 s on 16 vCPUs (Intel Xeon).", "Our DFT code, r²SCAN single point with band energies (24 atoms, 54 k-points, bands at 4 k-points): 15 s on 4 vCPUs (Intel Xeon).", "Our DFT code, r²SCAN DFPT Γ-point phonons, permittivity and Born charges with their ground state (24 atoms, 32 k-points, further k-points of its own for the field's response): 1.8 min on 16 vCPUs (Intel Xeon).", "pydefect, finite-size charge corrections, 21 runs: 2 to 6 s each on 4 vCPUs (AMD EPYC), summing to 73 s.", "Its runs, timed or not, include those on the perfect crystal, and the semilocal search for the defect's structures."]}}